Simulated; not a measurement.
{"formula": "LaVO4", "space_group": "I4_1/amd", "property": "point defect", "of": {"defect": "Dy on La's site"}, "method": {"name": "r²SCAN supercell at one k-point, searched from several starting structures in PBEsol, corrected for its size, and set against HSE06's band edges, with the 4f electrons of Dy held in the core, as many as Dy³⁺ has", "program": "VASP 6.6.1, with our DFT code for the band edges and the permittivity, and pydefect 0.10.1 for the correction", "known_error": "This sort of defect wasn't checked systematically, but donors' levels deeper than 0.1 eV were 0.4 eV from measured ones on average, and anion vacancies' 0.6 eV; any level at which the 4f shell of Dy gains or loses an electron is missing, and so is any charge that needs one; formation energies were 0.5 eV off for Schottky and Frenkel pairs, nearly all in halides, and a like calculation of neutral oxygen vacancies was 0.8 eV off."}, "notes": ["Charges from +2 to −2 were calculated, in a supercell of 48 atoms whose images lie 9.9 Å apart. There, at one mean-value k-point, away from Γ, VASP relaxed 14 defect structures with PBEsol, and then, with r²SCAN, the best at each charge that the defect held. A relaxation stops, often at its first step in the second functional, once it is predicted to gain under 4 meV more in the first or 8 meV in the second, and that gain is counted. One that runs out of steps may have up to 50 meV left. The size correction (after Kumagai and Oba) uses a static permittivity of 10.5 to 14.9 by axis.", "The 4f electrons of Dy are held in the core, so any band edge, level or trapping that they would bring is left out.", "O₂ is taken as no richer than at 1000 K and 1 bar, and all else is at 0 K.", "An electron that might trap itself beside it wasn't sought. Only the nearest neighbours are listed, so longer bonds may be left out. In such a compound of V, HSE06's gap may be too wide as well as too narrow, and the levels' depths err with it. The edges' error also passes into the formation energies of charged states, and of those with a shallow or localised carrier.", "The remaining notes are on the crystal's structure and ground state.", "In our tests on thirteen oxides of pentavalent V, the gap in r²SCAN was from 13% narrower than the measured one to 30% wider, and more often wider."], "caution": "Some of these results are doubtful; see the notes after them.", "structure": {"origin_choice": 2, "cell": {"a": 7.468, "c": 6.543}, "sites": [["La", "4a", 0, 0.75, 0.125], ["V", "4b", 0, 0.25, 0.375], ["O", "16h", 0, 0.0731, 0.2088]], "relaxed_in": "r²SCAN", "starting_structure": "a calculated one from the Materials Project"}, "values": {"host_band_gap_eV": 4.58, "stable_charges": [0], "transition_levels": [], "formation_energy_with_fermi_level_at_valence_band_top_eV": {"0": 0.38}, "formation_energy_with_fermi_level_in_mid_gap_eV": 0.38, "growth_for_these_energies": {"favours_the_defect": "most", "chemical_potentials_from_elements_at_0_K_eV": {"Dy": -9.67, "La": -9.5}, "in_equilibrium_with": ["solid DyVO₄ from the Materials Project"]}}, "ground_state": {"method": "r²SCAN", "program": "our DFT code", "energy_above_hull_meV_per_atom": 0, "magnetic_order": "none"}, "notes_on_the_results": {"notes": ["Aligned by the mean electrostatic potential, HSE06's valence-band top lies 0.67 eV below r²SCAN's, and its conduction-band bottom 0.49 eV above r²SCAN's, whose gap is 3.42 eV with the supercell's settings. Unless it is said below, a deep level stays put while those edges move, so its depth changes by that edge's shift.", "At a charge of 0, it has 8 O at 2.37 to 2.48 Å, where La had 8 O at 2.47 to 2.55 Å. At a charge of +1 the defect has the localised hole. 47% of its orbital is on one O, with 29% in all on two more O nearby. The first O's bond to V, of 1.73 Å, lengthens by 0.04 Å, its bond to Dy, of 2.37 Å, lengthens by 0.09 Å, and its bond to La, of 2.61 Å, lengthens by 0.12 Å.", "The following capture's numbers are only for information, and aren't settled, since the energy of one of its two charges isn't. At a charge of +1 the defect can capture an electron from the conduction-band bottom, which frees 4.13 eV. The atoms then move, by 2.1 amu^½ Å in mass-weighted distance, and give 0.59 eV to phonons, so the emission peaks at 3.54 eV. Of that relaxation, 0.33 eV is the correction for the cell's size, mostly for the ions' polarisation beyond it. The motion and its forces are only those within the cell. By the forces that set off that motion, the phonons' mean energy is 63 meV, and so the Huang–Rhys factor is 9.3. That makes the band 0.45 eV wide at half its height in the cold, and 0.50 eV at 300 K. The two states' parabolas cross 5.3 eV up, which is the classical barrier to capture without light. Any error in HSE06's gap passes into these energies.", "A hole traps itself beside it by 0.46 eV, and in the perfect crystal by 0.40 eV, so the defect hardly binds it, and the energy and levels at a charge of +1 aren't counted.", "These numbers aren't settled, and are only for information. With the Fermi level at the valence-band top, the formation energy came out at 1.20 eV at a charge of +2 and −0.07 eV at +1. A localised carrier's energy is from an orbital of the distorted cell without it, and moves with its band edge from r²SCAN to HSE06. Counted from the valence-band top, the runs put the level (+1/0) at 0.46 eV."]}, "run_times": {"this_property": ["Our DFT code, r²SCAN single point (12 atoms, 45 k-points): 4 s on 4 vCPUs (AMD EPYC).", "Our DFT code, HSE06 single point with band energies (12 atoms, 3×3×3 k-mesh, bands at 1 k-point): 13 s on 16 vCPUs (AMD EPYC).", "Our DFT code, r²SCAN single point with band energies (12 atoms, 5×5×5 k-mesh, bands at 4 k-points): 5 s on 4 vCPUs (AMD EPYC).", "Our DFT code, r²SCAN DFPT Γ-point phonons, permittivity and Born charges with their ground state (12 atoms, 45 k-points, 45-point k-mesh for the density and further k-points of its own for the field's response): 10 s on 16 vCPUs (AMD EPYC).", "pydefect, finite-size charge corrections, 20 runs: 2 to 5 s each on 4 vCPUs, summing to 46 s.", "Its runs, timed or not, include those on the perfect crystal, and any on an element, but not those behind its hull of competing phases."]}}